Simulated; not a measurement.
{"material": "amorphous Ge₀.₇Al₀.₃O₁.₈₅ on GaN", "family": "amorphous insulators on GaN and silicon carbide", "design": {"channel": "GaN", "host": "Ge", "guest": "Al", "share": 0.3, "nitrogen": 0}, "what": "one periodic stack of amorphous Ge₀.₇Al₀.₃O₁.₈₅ and GaN(0001), with two interfaces", "formula": "Al12Ga120Ge28H18N120O83", "method": "Quenched from the melt with the learned potential PET-MAD, and partly relaxed in r²SCAN with the channel's inner planes held. The barriers use this stack's line-up, HSE06 edges for the channel, and dielectric-dependent PBE0 edges for the vibrating glass. The channel is two mirrored halves, whose backs are capped with hydrogen and face each other across a gap.", "check_against_measurements": {"summary": "Barriers for holes were compared with 18 photoemission values from three groups, mostly of simple oxides on GaN. A change of insulator within one group's values was 0.63 eV off, against 1.03 eV for predicting no change, but among the metal oxides alone it was hardly better than predicting no change. Barriers for electrons failed the same check (1.6 eV off, no better than no change), and oxynitrides, the interface's own dipole and the other properties are unchecked.", "properties": {"barrier for holes": {"bar": "missed, with an error in a change of 0.63 eV, where 0.5 was allowed and predicting no change gives 1.03", "least_change_taken_as_resolved": "0.65 eV"}}, "failed": {"barrier for electrons": "an error in a change of 1.63 eV, against a bar of 0.50 and 1.60 for predicting no change"}}, "known_limit": "Against 12 measured cases on GaN and SiC, ten of this method's conduction edges were within about 0.8 eV, as often high as low. MgO's was about 3 eV too low, and that of an oxide of Al and Ti 1.5 eV too high. So a change in the barrier for electrons between insulators was no better than predicting none.", "caveats": ["By our own rule, a cell is partly crystallised if its cations' strongest Bragg peak is over half a perfect crystal's. Glassy ones have 0.15 to 0.4 of it, and some lie between.", "The hybrid's gaps of these glasses can miss those of real films by about 2 eV either way. Silica's is 9.9 eV against a measured 8.9 (Afanas'ev and Stesmans, 2000), and MgO's barriers on GaN are 2.3 eV for holes and 0.1 for electrons, against a measured 1.2 and 2.8 (Supardan and colleagues, 2019)."], "quench_ps": 13.8, "partly_crystallised": false, "strongest_bragg_peak_of_the_cations": 0.254, "barriers_ev": {"electrons": 2.009, "holes": 1.596}, "r2scan_gap_at_one_k_point_ev": 2.151, "largest_force_left_ev_angstrom": 0.209, "structure_from_learned_potential": {"lattice_angstrom": [[9.567, 5.524, 0.0], [-9.567, 5.524, 0.0], [0.0, 0.0, 48.175]], "sites_fractional": [["Ga", 0.0042, 0.4981, 0.5813], ["Ga", 0.166, 0.8297, 0.5808], ["Ga", 0.0002, 0.0016, 0.582], ["Ga", 0.1727, 0.3354, 0.5814], ["Ga", 0.3426, 0.6634, 0.5819], ["Ga", 0.3367, 0.1632, 0.5828], ["Ga", 0.5077, 0.4933, 0.5827], ["Ga", 0.6749, 0.835, 0.5814], ["Ga", 0.4985, 0.994, 0.5794], ["Ga", 0.6708, 0.3331, 0.5812], ["Ga", 0.8412, 0.6698, 0.5849], ["Ga", 0.8395, 0.1691, 0.5797], ["N", 0.1749, 0.6668, 0.5694], ["N", 0.3326, 0.9964, 0.5683], ["N", 0.1719, 0.1665, 0.5698], ["N", 0.344, 0.4991, 0.5685], ["N", 0.5058, 0.831, 0.5683], ["N", 0.5019, 0.326, 0.5683], ["N", 0.6724, 0.6657, 0.5705], ["N", 0.8352, 0.0013, 0.5673], ["N", 0.6673, 0.1639, 0.5692], ["N", 0.8359, 0.5015, 0.5694], ["N", 0.0026, 0.8346, 0.5689], ["N", 0.0051, 0.3342, 0.5677], ["Ga", 0.1682, 0.6669, 0.5285], ["Ga", 0.3326, 0.9999, 0.528], ["Ga", 0.1674, 0.1665, 0.5289], ["Ga", 0.3351, 0.4999, 0.5284], ["Ga", 0.5007, 0.8323, 0.528], ["Ga", 0.4997, 0.3322, 0.5282], ["Ga", 0.6676, 0.6662, 0.5292], ["Ga", 0.8335, 0.9999, 0.5277], ["Ga", 0.6668, 0.1667, 0.5281], ["Ga", 0.8336, 0.5011, 0.5288], ["Ga", 0.9996, 0.8332, 0.5286], ["Ga", 0.0011, 0.3339, 0.5278], ["N", 0.0, 0.5, 0.5152], ["N", 0.1667, 0.8333, 0.5152], ["N", 0.0, 0.0, 0.5152], ["N", 0.1667, 0.3333, 0.5152], ["N", 0.3333, 0.6667, 0.5152], ["N", 0.3333, 0.1667, 0.5152], ["N", 0.5, 0.5, 0.5152], ["N", 0.6667, 0.8333, 0.5152], ["N", 0.5, 0.0, 0.5152], ["N", 0.6667, 0.3333, 0.5152], ["N", 0.8333, 0.6667, 0.5152], ["N", 0.8333, 0.1667, 0.5152], ["Ga", 0.0, 0.5, 0.4746], ["Ga", 0.1667, 0.8333, 0.4746], ["Ga", 0.0, 0.0, 0.4746], ["Ga", 0.1667, 0.3333, 0.4746], ["Ga", 0.3333, 0.6667, 0.4746], ["Ga", 0.3333, 0.1667, 0.4746], ["Ga", 0.5, 0.5, 0.4746], ["Ga", 0.6667, 0.8333, 0.4746], ["Ga", 0.5, 0.0, 0.4746], ["Ga", 0.6667, 0.3333, 0.4746], ["Ga", 0.8333, 0.6667, 0.4746], ["Ga", 0.8333, 0.1667, 0.4746], ["N", 0.1667, 0.6667, 0.4613], ["N", 0.3333, 1.0, 0.4613], ["N", 0.1667, 0.1667, 0.4613], ["N", 0.3333, 0.5, 0.4613], ["N", 0.5, 0.8333, 0.4613], ["N", 0.5, 0.3333, 0.4613], ["N", 0.6667, 0.6667, 0.4613], ["N", 0.8333, 1.0, 0.4613], ["N", 0.6667, 0.1667, 0.4613], ["N", 0.8333, 0.5, 0.4613], ["N", 0.0, 0.8333, 0.4613], ["N", 1.0, 0.3333, 0.4613], ["Ga", 0.1667, 0.6667, 0.4207], ["Ga", 0.3333, 1.0, 0.4207], ["Ga", 0.1667, 0.1667, 0.4207], ["Ga", 0.3333, 0.5, 0.4207], ["Ga", 0.5, 0.8333, 0.4207], ["Ga", 0.5, 0.3333, 0.4207], ["Ga", 0.6667, 0.6667, 0.4207], ["Ga", 0.8333, 1.0, 0.4207], ["Ga", 0.6667, 0.1667, 0.4207], ["Ga", 0.8333, 0.5, 0.4207], ["Ga", 0.0, 0.8333, 0.4207], ["Ga", 1.0, 0.3333, 0.4207], ["N", 0.0, 0.5, 0.4074], ["N", 0.1667, 0.8333, 0.4074], ["N", 0.0, 0.0, 0.4074], ["N", 0.1667, 0.3333, 0.4074], ["N", 0.3333, 0.6667, 0.4074], ["N", 0.3333, 0.1667, 0.4074], ["N", 0.5, 0.5, 0.4074], ["N", 0.6667, 0.8333, 0.4074], ["N", 0.5, 0.0, 0.4074], ["N", 0.6667, 0.3333, 0.4074], ["N", 0.8333, 0.6667, 0.4074], ["N", 0.8333, 0.1667, 0.4074], ["Ga", 0.0, 0.5, 0.3668], ["Ga", 0.1667, 0.8333, 0.3668], ["Ga", 0.0, 0.0, 0.3668], ["Ga", 0.1667, 0.3333, 0.3668], ["Ga", 0.3333, 0.6667, 0.3668], ["Ga", 0.3333, 0.1667, 0.3668], ["Ga", 0.5, 0.5, 0.3668], ["Ga", 0.6667, 0.8333, 0.3668], ["Ga", 0.5, 0.0, 0.3668], ["Ga", 0.6667, 0.3333, 0.3668], ["Ga", 0.8333, 0.6667, 0.3668], ["Ga", 0.8333, 0.1667, 0.3668], ["N", 0.1667, 0.6667, 0.3535], ["N", 0.3333, 1.0, 0.3535], ["N", 0.1667, 0.1667, 0.3535], ["N", 0.3333, 0.5, 0.3535], ["N", 0.5, 0.8333, 0.3535], ["N", 0.5, 0.3333, 0.3535], ["N", 0.6667, 0.6667, 0.3535], ["N", 0.8333, 1.0, 0.3535], ["N", 0.6667, 0.1667, 0.3535], ["N", 0.8333, 0.5, 0.3535], ["N", 0.0, 0.8333, 0.3535], ["N", 1.0, 0.3333, 0.3535], ["H", 0.3333, 1.0, 0.3323], ["H", 0.1667, 0.1667, 0.3323], ["H", 0.3333, 0.5, 0.3323], ["H", 0.5, 0.8333, 0.3323], ["H", 0.6667, 0.6667, 0.3323], ["H", 0.6667, 0.1667, 0.3323], ["H", 0.8333, 0.5, 0.3323], ["H", 0.0, 0.8333, 0.3323], ["H", 1.0, 0.3333, 0.3323], ["Ga", 0.9978, 0.5009, 0.0008], ["Ga", 0.1665, 0.8436, 0.9969], ["Ga", 0.0006, 0.0026, 0.9976], ["Ga", 0.1634, 0.333, 0.0003], ["Ga", 0.327, 0.6647, 0.002], ["Ga", 0.3336, 0.1697, 0.0028], ["Ga", 0.4983, 0.5004, 0.0007], ["Ga", 0.6582, 0.8306, 0.9991], ["Ga", 0.4976, 0.0005, 0.0007], ["Ga", 0.6662, 0.3339, 0.0023], ["Ga", 0.8285, 0.6729, 0.9968], ["Ga", 0.8305, 0.1681, 0.9982], ["N", 0.1626, 0.6724, 0.0122], ["N", 0.3322, 0.0015, 0.0139], ["N", 0.1652, 0.1691, 0.014], ["N", 0.3324, 0.501, 0.0137], ["N", 0.495, 0.8313, 0.0139], ["N", 0.5004, 0.3363, 0.0145], ["N", 0.6622, 0.6684, 0.0135], ["N", 0.8292, 0.9983, 0.0107], ["N", 0.6637, 0.1657, 0.014], ["N", 0.8331, 0.5063, 0.0124], ["N", 0.9975, 0.8349, 0.0119], ["N", 0.9975, 0.3342, 0.0139], ["Ga", 0.1658, 0.6683, 0.0535], ["Ga", 0.3329, 0.9992, 0.0539], ["Ga", 0.1658, 0.1667, 0.054], ["Ga", 0.3334, 0.4998, 0.0541], ["Ga", 0.5001, 0.8332, 0.0541], ["Ga", 0.5001, 0.3338, 0.0546], ["Ga", 0.6668, 0.6673, 0.0536], ["Ga", 0.8332, 0.9999, 0.0525], ["Ga", 0.6667, 0.1661, 0.054], ["Ga", 0.8338, 0.5021, 0.0534], ["Ga", 0.9998, 0.8335, 0.0525], ["Ga", 0.9995, 0.333, 0.0538], ["N", 0.0, 0.5, 0.0672], ["N", 0.1667, 0.8333, 0.0672], ["N", 0.0, 0.0, 0.0672], ["N", 0.1667, 0.3333, 0.0672], ["N", 0.3333, 0.6667, 0.0672], ["N", 0.3333, 0.1667, 0.0672], ["N", 0.5, 0.5, 0.0672], ["N", 0.6667, 0.8333, 0.0672], ["N", 0.5, 0.0, 0.0672], ["N", 0.6667, 0.3333, 0.0672], ["N", 0.8333, 0.6667, 0.0672], ["N", 0.8333, 0.1667, 0.0672], ["Ga", 0.0, 0.5, 0.1078], ["Ga", 0.1667, 0.8333, 0.1078], ["Ga", 0.0, 0.0, 0.1078], ["Ga", 0.1667, 0.3333, 0.1078], ["Ga", 0.3333, 0.6667, 0.1078], ["Ga", 0.3333, 0.1667, 0.1078], ["Ga", 0.5, 0.5, 0.1078], ["Ga", 0.6667, 0.8333, 0.1078], ["Ga", 0.5, 0.0, 0.1078], ["Ga", 0.6667, 0.3333, 0.1078], ["Ga", 0.8333, 0.6667, 0.1078], ["Ga", 0.8333, 0.1667, 0.1078], ["N", 0.1667, 0.6667, 0.1211], ["N", 0.3333, 1.0, 0.1211], ["N", 0.1667, 0.1667, 0.1211], ["N", 0.3333, 0.5, 0.1211], ["N", 0.5, 0.8333, 0.1211], ["N", 0.5, 0.3333, 0.1211], ["N", 0.6667, 0.6667, 0.1211], ["N", 0.8333, 1.0, 0.1211], ["N", 0.6667, 0.1667, 0.1211], ["N", 0.8333, 0.5, 0.1211], ["N", 0.0, 0.8333, 0.1211], ["N", 1.0, 0.3333, 0.1211], ["Ga", 0.1667, 0.6667, 0.1617], ["Ga", 0.3333, 1.0, 0.1617], ["Ga", 0.1667, 0.1667, 0.1617], ["Ga", 0.3333, 0.5, 0.1617], ["Ga", 0.5, 0.8333, 0.1617], ["Ga", 0.5, 0.3333, 0.1617], ["Ga", 0.6667, 0.6667, 0.1617], ["Ga", 0.8333, 1.0, 0.1617], ["Ga", 0.6667, 0.1667, 0.1617], ["Ga", 0.8333, 0.5, 0.1617], ["Ga", 0.0, 0.8333, 0.1617], ["Ga", 1.0, 0.3333, 0.1617], ["N", 0.0, 0.5, 0.175], ["N", 0.1667, 0.8333, 0.175], ["N", 0.0, 0.0, 0.175], ["N", 0.1667, 0.3333, 0.175], ["N", 0.3333, 0.6667, 0.175], ["N", 0.3333, 0.1667, 0.175], ["N", 0.5, 0.5, 0.175], ["N", 0.6667, 0.8333, 0.175], ["N", 0.5, 0.0, 0.175], ["N", 0.6667, 0.3333, 0.175], ["N", 0.8333, 0.6667, 0.175], ["N", 0.8333, 0.1667, 0.175], ["Ga", 0.0, 0.5, 0.2156], ["Ga", 0.1667, 0.8333, 0.2156], ["Ga", 0.0, 0.0, 0.2156], ["Ga", 0.1667, 0.3333, 0.2156], ["Ga", 0.3333, 0.6667, 0.2156], ["Ga", 0.3333, 0.1667, 0.2156], ["Ga", 0.5, 0.5, 0.2156], ["Ga", 0.6667, 0.8333, 0.2156], ["Ga", 0.5, 0.0, 0.2156], ["Ga", 0.6667, 0.3333, 0.2156], ["Ga", 0.8333, 0.6667, 0.2156], ["Ga", 0.8333, 0.1667, 0.2156], ["N", 0.1667, 0.6667, 0.2289], ["N", 0.3333, 1.0, 0.2289], ["N", 0.1667, 0.1667, 0.2289], ["N", 0.3333, 0.5, 0.2289], ["N", 0.5, 0.8333, 0.2289], ["N", 0.5, 0.3333, 0.2289], ["N", 0.6667, 0.6667, 0.2289], ["N", 0.8333, 1.0, 0.2289], ["N", 0.6667, 0.1667, 0.2289], ["N", 0.8333, 0.5, 0.2289], ["N", 0.0, 0.8333, 0.2289], ["N", 1.0, 0.3333, 0.2289], ["H", 0.3333, 1.0, 0.2501], ["H", 0.1667, 0.1667, 0.2501], ["H", 0.3333, 0.5, 0.2501], ["H", 0.5, 0.8333, 0.2501], ["H", 0.6667, 0.6667, 0.2501], ["H", 0.6667, 0.1667, 0.2501], ["H", 0.8333, 0.5, 0.2501], ["H", 0.0, 0.8333, 0.2501], ["H", 1.0, 0.3333, 0.2501], ["O", 0.8528, 0.9299, 0.8219], ["Ge", 0.9036, 0.1966, 0.7828], ["O", 0.3591, 0.4122, 0.8878], ["Ge", 0.008, 0.7758, 0.6452], ["O", 0.6025, 0.6521, 0.9109], ["O", 0.3087, 0.5075, 0.712], ["O", 0.0964, 0.5078, 0.7406], ["O", 0.9484, 0.9368, 0.7185], ["O", 0.519, 0.489, 0.962], ["O", 0.5669, 0.0165, 0.703], ["Ge", 0.5479, 0.1626, 0.7016], ["O", 0.1261, 0.6777, 0.8367], ["O", 0.6672, 0.3392, 0.9634], ["O", 0.5681, 0.2151, 0.6637], ["O", 0.3536, 0.1867, 0.9641], ["O", 0.1662, 0.8528, 0.6207], ["Ge", 0.0189, 0.0344, 0.7509], ["O", 0.8687, 0.7021, 0.6223], ["O", 0.3674, 0.1467, 0.6212], ["O", 0.3786, 0.6877, 0.7583], ["O", 0.6686, 0.0385, 0.6505], ["Ge", 0.5833, 0.3743, 0.644], ["Ge", 0.4548, 0.8183, 0.9473], ["O", 0.1867, 0.8914, 0.9597], ["Ge", 0.0165, 0.6617, 0.8642], ["O", 0.1349, 0.7253, 0.8921], ["Ge", 0.1602, 0.3664, 0.8222], ["Al", 0.8052, 0.7748, 0.736], ["Ge", 0.7537, 0.3818, 0.8838], ["Al", 0.2331, 0.4714, 0.8815], ["O", 0.1861, 0.3706, 0.6179], ["O", 0.5765, 0.7647, 0.7996], ["Ge", 0.639, 0.4595, 0.708], ["O", 0.3364, 0.6439, 0.8703], ["Al", 0.3147, 0.3843, 0.693], ["O", 0.091, 0.8916, 0.8087], ["Al", 0.3047, 0.1867, 0.7241], ["O", 0.912, 0.8666, 0.7678], ["O", 0.0565, 0.9176, 0.666], ["O", 0.3018, 0.6599, 0.9615], ["O", 0.6472, 0.2361, 0.8642], ["O", 0.5977, 0.4083, 0.8249], ["Ge", 0.8413, 0.0292, 0.6363], ["Ge", 0.1598, 0.7774, 0.807], ["O", 0.7825, 0.6505, 0.8069], ["O", 0.7363, 0.0598, 0.7889], ["O", 0.333, 0.9443, 0.6688], ["O", 0.7631, 0.6123, 0.7226], ["Al", 0.4919, 0.4871, 0.8147], ["O", 0.6842, 0.8704, 0.62], ["O", 0.0288, 0.2108, 0.8065], ["O", 0.8956, 0.3493, 0.7786], ["O", 0.3399, 0.8542, 0.8033], ["O", 0.1573, 0.4835, 0.9124], ["Ge", 0.1908, 0.0432, 0.9473], ["Al", 0.5118, 0.3313, 0.9497], ["O", 0.1804, 0.3664, 0.9631], ["Ge", 0.0119, 0.5023, 0.653], ["O", 0.6707, 0.3222, 0.7162], ["O", 0.2798, 0.758, 0.7118], ["O", 0.3643, 0.9194, 0.8626], ["Al", 0.3516, 0.2378, 0.8952], ["Ge", 0.4505, 0.9557, 0.8308], ["O", 0.3926, 0.6656, 0.6198], ["O", 0.1969, 0.1162, 0.7525], ["O", 0.8513, 0.1859, 0.6185], ["Ge", 0.6968, 0.9255, 0.8129], ["O", 0.5516, 0.4638, 0.6184], ["Ge", 0.5421, 0.5371, 0.8839], ["O", 0.1152, 0.3715, 0.8561], ["Al", 0.8163, 0.3341, 0.9489], ["Al", 0.0284, 0.0319, 0.686], ["O", 0.3759, 0.2041, 0.8615], ["Ge", 0.9103, 0.8234, 0.8068], ["Ge", 0.5269, 0.6795, 0.7675], ["O", 0.4896, 0.119, 0.8178], ["O", 0.9538, 0.148, 0.7515], ["Ge", 0.3116, 0.7737, 0.8841], ["O", 0.866, 0.3456, 0.6649], ["O", 0.0463, 0.0442, 0.9612], ["O", 0.4503, 0.941, 0.6173], ["O", 0.3852, 0.0951, 0.716], ["O", 0.7985, 0.6982, 0.9609], ["O", 0.8234, 0.1946, 0.9619], ["O", 0.9727, 0.0155, 0.6184], ["Ge", 0.2893, 0.5055, 0.6402], ["O", 0.5052, 0.3231, 0.9144], ["O", 0.32, 0.3765, 0.8217], ["Ge", 0.2685, 0.6145, 0.73], ["O", 0.9034, 0.7219, 0.8545], ["O", 0.5893, 0.7801, 0.9599], ["O", 0.6016, 0.9485, 0.8387], ["O", 0.4656, 0.7792, 0.6686], ["O", 0.9004, 0.48, 0.8628], ["O", 0.9067, 0.0622, 0.6695], ["Ge", 0.5223, 0.2448, 0.8426], ["Ge", 0.0569, 0.505, 0.7758], ["O", 0.6489, 0.7671, 0.7416], ["O", 0.0093, 0.6482, 0.6665], ["O", 0.576, 0.6004, 0.8481], ["O", 0.4471, 0.3653, 0.7127], ["O", 0.996, 0.4837, 0.9608], ["O", 0.0088, 0.523, 0.6178], ["O", 0.1741, 0.4989, 0.7992], ["O", 0.1707, 0.5174, 0.663], ["O", 0.22, 0.0978, 0.9133], ["O", 0.6573, 0.4909, 0.6715], ["Al", 0.736, 0.5836, 0.8418], ["O", 0.6818, 0.4961, 0.8771], ["Ge", 0.3327, 0.9858, 0.6348], ["Ge", 0.7358, 0.2173, 0.6441], ["Ge", 0.1532, 0.4896, 0.9473], ["O", 0.4246, 0.833, 0.9131], ["O", 0.1913, 0.1936, 0.6972], ["O", 0.376, 0.4419, 0.66], ["Ge", 0.4129, 0.8686, 0.6902], ["Al", 0.5301, 0.8532, 0.6367], ["O", 0.6851, 0.319, 0.6209], ["Al", 0.6402, 0.6561, 0.9461], ["O", 0.4907, 0.9708, 0.9634], ["O", 0.5027, 0.5202, 0.7787], ["O", 0.0627, 0.6653, 0.7797], ["O", 0.8095, 0.3602, 0.9147]]}, "structure_after_r2scan": {"lattice_angstrom": [[9.567, 5.524, 0.0], [-9.567, 5.524, 0.0], [0.0, 0.0, 48.175]], "sites_fractional": [["Ga", 0.0042, 0.4973, 0.5827], ["Ga", 0.1655, 0.8311, 0.5815], ["Ga", 0.9985, 0.002, 0.5828], ["Ga", 0.1698, 0.3376, 0.5822], ["Ga", 0.3406, 0.662, 0.5828], ["Ga", 0.3386, 0.1673, 0.5831], ["Ga", 0.506, 0.4932, 0.5826], ["Ga", 0.6731, 0.8342, 0.5818], ["Ga", 0.4985, 0.9943, 0.58], ["Ga", 0.6719, 0.3331, 0.581], ["Ga", 0.841, 0.6702, 0.5849], ["Ga", 0.8374, 0.1682, 0.5801], ["N", 0.1737, 0.6671, 0.5701], ["N", 0.3329, 0.9991, 0.5692], ["N", 0.1725, 0.1693, 0.5708], ["N", 0.3428, 0.499, 0.5686], ["N", 0.5037, 0.8306, 0.5687], ["N", 0.503, 0.3264, 0.5682], ["N", 0.6713, 0.6655, 0.5705], ["N", 0.8336, 0.0005, 0.5675], ["N", 0.6661, 0.1631, 0.5688], ["N", 0.8357, 0.5021, 0.5693], ["N", 0.0032, 0.8367, 0.569], ["N", 0.0016, 0.3334, 0.5676], ["Ga", 0.1678, 0.6665, 0.529], ["Ga", 0.3327, 0.0003, 0.5284], ["Ga", 0.1675, 0.1672, 0.5293], ["Ga", 0.3349, 0.5, 0.5286], ["Ga", 0.5005, 0.8322, 0.5283], ["Ga", 0.5, 0.3324, 0.5282], ["Ga", 0.6676, 0.6663, 0.5294], ["Ga", 0.8333, 0.9999, 0.5279], ["Ga", 0.6667, 0.1665, 0.5282], ["Ga", 0.8337, 0.5012, 0.5289], ["Ga", 0.9996, 0.8335, 0.5287], ["Ga", 0.0004, 0.3339, 0.5279], ["N", 0.0, 0.5, 0.5152], ["N", 0.1667, 0.8333, 0.5152], ["N", 0.0, 0.0, 0.5152], ["N", 0.1667, 0.3333, 0.5152], ["N", 0.3333, 0.6667, 0.5152], ["N", 0.3333, 0.1667, 0.5152], ["N", 0.5, 0.5, 0.5152], ["N", 0.6667, 0.8333, 0.5152], ["N", 0.5, 0.0, 0.5152], ["N", 0.6667, 0.3333, 0.5152], ["N", 0.8333, 0.6667, 0.5152], ["N", 0.8333, 0.1667, 0.5152], ["Ga", 0.0, 0.5, 0.4746], ["Ga", 0.1667, 0.8333, 0.4746], ["Ga", 0.0, 0.0, 0.4746], ["Ga", 0.1667, 0.3333, 0.4746], ["Ga", 0.3333, 0.6667, 0.4746], ["Ga", 0.3333, 0.1667, 0.4746], ["Ga", 0.5, 0.5, 0.4746], ["Ga", 0.6667, 0.8333, 0.4746], ["Ga", 0.5, 0.0, 0.4746], ["Ga", 0.6667, 0.3333, 0.4746], ["Ga", 0.8333, 0.6667, 0.4746], ["Ga", 0.8333, 0.1667, 0.4746], ["N", 0.1667, 0.6667, 0.4613], ["N", 0.3333, 1.0, 0.4613], ["N", 0.1667, 0.1667, 0.4613], ["N", 0.3333, 0.5, 0.4613], ["N", 0.5, 0.8333, 0.4613], ["N", 0.5, 0.3333, 0.4613], ["N", 0.6667, 0.6667, 0.4613], ["N", 0.8333, 1.0, 0.4613], ["N", 0.6667, 0.1667, 0.4613], ["N", 0.8333, 0.5, 0.4613], ["N", 0.0, 0.8333, 0.4613], ["N", 1.0, 0.3333, 0.4613], ["Ga", 0.1667, 0.6667, 0.4207], ["Ga", 0.3333, 1.0, 0.4207], ["Ga", 0.1667, 0.1667, 0.4207], ["Ga", 0.3333, 0.5, 0.4207], ["Ga", 0.5, 0.8333, 0.4207], ["Ga", 0.5, 0.3333, 0.4207], ["Ga", 0.6667, 0.6667, 0.4207], ["Ga", 0.8333, 1.0, 0.4207], ["Ga", 0.6667, 0.1667, 0.4207], ["Ga", 0.8333, 0.5, 0.4207], ["Ga", 0.0, 0.8333, 0.4207], ["Ga", 1.0, 0.3333, 0.4207], ["N", 0.0, 0.5, 0.4074], ["N", 0.1667, 0.8333, 0.4074], ["N", 0.0, 0.0, 0.4074], ["N", 0.1667, 0.3333, 0.4074], ["N", 0.3333, 0.6667, 0.4074], ["N", 0.3333, 0.1667, 0.4074], ["N", 0.5, 0.5, 0.4074], ["N", 0.6667, 0.8333, 0.4074], ["N", 0.5, 0.0, 0.4074], ["N", 0.6667, 0.3333, 0.4074], ["N", 0.8333, 0.6667, 0.4074], ["N", 0.8333, 0.1667, 0.4074], ["Ga", 0.0, 0.5, 0.3668], ["Ga", 0.1667, 0.8333, 0.3668], ["Ga", 0.0, 0.0, 0.3668], ["Ga", 0.1667, 0.3333, 0.3668], ["Ga", 0.3333, 0.6667, 0.3668], ["Ga", 0.3333, 0.1667, 0.3668], ["Ga", 0.5, 0.5, 0.3668], ["Ga", 0.6667, 0.8333, 0.3668], ["Ga", 0.5, 0.0, 0.3668], ["Ga", 0.6667, 0.3333, 0.3668], ["Ga", 0.8333, 0.6667, 0.3668], ["Ga", 0.8333, 0.1667, 0.3668], ["N", 0.1667, 0.6667, 0.3535], ["N", 0.3333, 1.0, 0.3535], ["N", 0.1667, 0.1667, 0.3535], ["N", 0.3333, 0.5, 0.3535], ["N", 0.5, 0.8333, 0.3535], ["N", 0.5, 0.3333, 0.3535], ["N", 0.6667, 0.6667, 0.3535], ["N", 0.8333, 1.0, 0.3535], ["N", 0.6667, 0.1667, 0.3535], ["N", 0.8333, 0.5, 0.3535], ["N", 0.0, 0.8333, 0.3535], ["N", 1.0, 0.3333, 0.3535], ["H", 0.3333, 1.0, 0.3323], ["H", 0.1667, 0.1667, 0.3323], ["H", 0.3333, 0.5, 0.3323], ["H", 0.5, 0.8333, 0.3323], ["H", 0.6667, 0.6667, 0.3323], ["H", 0.6667, 0.1667, 0.3323], ["H", 0.8333, 0.5, 0.3323], ["H", 0.0, 0.8333, 0.3323], ["H", 1.0, 0.3333, 0.3323], ["Ga", 0.9971, 0.5003, 0.0013], ["Ga", 0.1655, 0.8417, 0.9975], ["Ga", 0.9996, 0.0016, 0.9982], ["Ga", 0.1631, 0.3318, 0.0011], ["Ga", 0.327, 0.6636, 0.0024], ["Ga", 0.3328, 0.1684, 0.0031], ["Ga", 0.4978, 0.4985, 0.0003], ["Ga", 0.6571, 0.8296, 0.9995], ["Ga", 0.4968, 0.999, 0.0008], ["Ga", 0.6661, 0.3327, 0.0028], ["Ga", 0.827, 0.6723, 0.9966], ["Ga", 0.8304, 0.1682, 0.9982], ["N", 0.1626, 0.6713, 0.0125], ["N", 0.3317, 0.0005, 0.014], ["N", 0.165, 0.1679, 0.0143], ["N", 0.333, 0.5003, 0.0137], ["N", 0.4941, 0.8304, 0.0141], ["N", 0.5001, 0.3356, 0.0145], ["N", 0.6609, 0.6669, 0.0134], ["N", 0.8285, 0.9981, 0.0108], ["N", 0.6632, 0.1643, 0.0141], ["N", 0.8325, 0.506, 0.0125], ["N", 0.996, 0.8332, 0.0121], ["N", 0.9971, 0.3336, 0.0141], ["Ga", 0.1657, 0.6682, 0.0536], ["Ga", 0.3329, 0.9992, 0.054], ["Ga", 0.1657, 0.1666, 0.0542], ["Ga", 0.3338, 0.4998, 0.0541], ["Ga", 0.5, 0.8332, 0.0543], ["Ga", 0.5, 0.334, 0.0546], ["Ga", 0.6665, 0.6669, 0.0535], ["Ga", 0.833, 0.9999, 0.0526], ["Ga", 0.6665, 0.1658, 0.0541], ["Ga", 0.8338, 0.5023, 0.0535], ["Ga", 0.9993, 0.833, 0.0527], ["Ga", 0.9993, 0.3328, 0.054], ["N", 0.0, 0.5, 0.0672], ["N", 0.1667, 0.8333, 0.0672], ["N", 0.0, 0.0, 0.0672], ["N", 0.1667, 0.3333, 0.0672], ["N", 0.3333, 0.6667, 0.0672], ["N", 0.3333, 0.1667, 0.0672], ["N", 0.5, 0.5, 0.0672], ["N", 0.6667, 0.8333, 0.0672], ["N", 0.5, 0.0, 0.0672], ["N", 0.6667, 0.3333, 0.0672], ["N", 0.8333, 0.6667, 0.0672], ["N", 0.8333, 0.1667, 0.0672], ["Ga", 0.0, 0.5, 0.1078], ["Ga", 0.1667, 0.8333, 0.1078], ["Ga", 0.0, 0.0, 0.1078], ["Ga", 0.1667, 0.3333, 0.1078], ["Ga", 0.3333, 0.6667, 0.1078], ["Ga", 0.3333, 0.1667, 0.1078], ["Ga", 0.5, 0.5, 0.1078], ["Ga", 0.6667, 0.8333, 0.1078], ["Ga", 0.5, 0.0, 0.1078], ["Ga", 0.6667, 0.3333, 0.1078], ["Ga", 0.8333, 0.6667, 0.1078], ["Ga", 0.8333, 0.1667, 0.1078], ["N", 0.1667, 0.6667, 0.1211], ["N", 0.3333, 1.0, 0.1211], ["N", 0.1667, 0.1667, 0.1211], ["N", 0.3333, 0.5, 0.1211], ["N", 0.5, 0.8333, 0.1211], ["N", 0.5, 0.3333, 0.1211], ["N", 0.6667, 0.6667, 0.1211], ["N", 0.8333, 1.0, 0.1211], ["N", 0.6667, 0.1667, 0.1211], ["N", 0.8333, 0.5, 0.1211], ["N", 0.0, 0.8333, 0.1211], ["N", 1.0, 0.3333, 0.1211], ["Ga", 0.1667, 0.6667, 0.1617], ["Ga", 0.3333, 1.0, 0.1617], ["Ga", 0.1667, 0.1667, 0.1617], ["Ga", 0.3333, 0.5, 0.1617], ["Ga", 0.5, 0.8333, 0.1617], ["Ga", 0.5, 0.3333, 0.1617], ["Ga", 0.6667, 0.6667, 0.1617], ["Ga", 0.8333, 1.0, 0.1617], ["Ga", 0.6667, 0.1667, 0.1617], ["Ga", 0.8333, 0.5, 0.1617], ["Ga", 0.0, 0.8333, 0.1617], ["Ga", 1.0, 0.3333, 0.1617], ["N", 0.0, 0.5, 0.175], ["N", 0.1667, 0.8333, 0.175], ["N", 0.0, 0.0, 0.175], ["N", 0.1667, 0.3333, 0.175], ["N", 0.3333, 0.6667, 0.175], ["N", 0.3333, 0.1667, 0.175], ["N", 0.5, 0.5, 0.175], ["N", 0.6667, 0.8333, 0.175], ["N", 0.5, 0.0, 0.175], ["N", 0.6667, 0.3333, 0.175], ["N", 0.8333, 0.6667, 0.175], ["N", 0.8333, 0.1667, 0.175], ["Ga", 0.0, 0.5, 0.2156], ["Ga", 0.1667, 0.8333, 0.2156], ["Ga", 0.0, 0.0, 0.2156], ["Ga", 0.1667, 0.3333, 0.2156], ["Ga", 0.3333, 0.6667, 0.2156], ["Ga", 0.3333, 0.1667, 0.2156], ["Ga", 0.5, 0.5, 0.2156], ["Ga", 0.6667, 0.8333, 0.2156], ["Ga", 0.5, 0.0, 0.2156], ["Ga", 0.6667, 0.3333, 0.2156], ["Ga", 0.8333, 0.6667, 0.2156], ["Ga", 0.8333, 0.1667, 0.2156], ["N", 0.1667, 0.6667, 0.2289], ["N", 0.3333, 1.0, 0.2289], ["N", 0.1667, 0.1667, 0.2289], ["N", 0.3333, 0.5, 0.2289], ["N", 0.5, 0.8333, 0.2289], ["N", 0.5, 0.3333, 0.2289], ["N", 0.6667, 0.6667, 0.2289], ["N", 0.8333, 1.0, 0.2289], ["N", 0.6667, 0.1667, 0.2289], ["N", 0.8333, 0.5, 0.2289], ["N", 0.0, 0.8333, 0.2289], ["N", 1.0, 0.3333, 0.2289], ["H", 0.3333, 1.0, 0.2501], ["H", 0.1667, 0.1667, 0.2501], ["H", 0.3333, 0.5, 0.2501], ["H", 0.5, 0.8333, 0.2501], ["H", 0.6667, 0.6667, 0.2501], ["H", 0.6667, 0.1667, 0.2501], ["H", 0.8333, 0.5, 0.2501], ["H", 0.0, 0.8333, 0.2501], ["H", 1.0, 0.3333, 0.2501], ["O", 0.8454, 0.9175, 0.8261], ["Ge", 0.9035, 0.1792, 0.784], ["O", 0.3525, 0.3997, 0.8908], ["Ge", 0.0031, 0.7849, 0.6448], ["O", 0.5752, 0.6603, 0.9124], ["O", 0.3029, 0.5103, 0.7093], ["O", 0.0893, 0.4906, 0.7412], ["O", 0.9351, 0.9228, 0.7175], ["O", 0.5161, 0.4821, 0.9611], ["O", 0.5567, 0.0044, 0.705], ["Ge", 0.5379, 0.15, 0.7015], ["O", 0.1001, 0.6496, 0.8371], ["O", 0.6664, 0.3362, 0.9641], ["O", 0.555, 0.1908, 0.6633], ["O", 0.3531, 0.1834, 0.9644], ["O", 0.1667, 0.8626, 0.621], ["Ge", 0.0068, 0.0068, 0.7516], ["O", 0.8662, 0.7256, 0.6214], ["O", 0.3718, 0.1563, 0.6243], ["O", 0.3649, 0.6635, 0.7602], ["O", 0.6663, 0.0349, 0.6519], ["Ge", 0.5391, 0.3377, 0.6412], ["Ge", 0.4507, 0.8136, 0.9474], ["O", 0.1842, 0.8869, 0.9601], ["Ge", 0.0002, 0.6468, 0.8651], ["O", 0.1231, 0.692, 0.8921], ["Ge", 0.1534, 0.3593, 0.8238], ["Al", 0.7929, 0.7603, 0.7358], ["Ge", 0.6952, 0.3705, 0.8909], ["Al", 0.2183, 0.4467, 0.8834], ["O", 0.1599, 0.4077, 0.6153], ["O", 0.5693, 0.7477, 0.8002], ["Ge", 0.616, 0.4436, 0.7063], ["O", 0.3459, 0.6223, 0.8749], ["Al", 0.2963, 0.3728, 0.6933], ["O", 0.0832, 0.8746, 0.8114], ["Al", 0.2913, 0.1743, 0.7243], ["O", 0.8967, 0.8441, 0.7672], ["O", 0.062, 0.9302, 0.665], ["O", 0.2988, 0.6549, 0.9619], ["O", 0.6241, 0.2291, 0.8684], ["O", 0.5806, 0.3951, 0.8291], ["Ge", 0.8357, 0.0318, 0.6368], ["Ge", 0.1451, 0.7558, 0.8074], ["O", 0.7794, 0.6321, 0.8129], ["O", 0.7353, 0.0449, 0.7911], ["O", 0.3179, 0.9185, 0.669], ["O", 0.7427, 0.6, 0.7191], ["Al", 0.4896, 0.4867, 0.8166], ["O", 0.6814, 0.8717, 0.6202], ["O", 0.0286, 0.1997, 0.8087], ["O", 0.8897, 0.3295, 0.7799], ["O", 0.3257, 0.8328, 0.8042], ["O", 0.1439, 0.4666, 0.9135], ["Ge", 0.1887, 0.0388, 0.9478], ["Al", 0.5117, 0.3238, 0.9499], ["O", 0.1786, 0.3623, 0.9639], ["Ge", 0.9934, 0.5082, 0.6527], ["O", 0.6553, 0.3121, 0.7157], ["O", 0.2769, 0.754, 0.7146], ["O", 0.349, 0.891, 0.8625], ["Al", 0.3517, 0.2313, 0.8953], ["Ge", 0.4405, 0.9347, 0.8308], ["O", 0.3899, 0.6714, 0.6209], ["O", 0.1863, 0.0903, 0.7524], ["O", 0.839, 0.1854, 0.6188], ["Ge", 0.691, 0.9063, 0.8138], ["O", 0.5168, 0.4478, 0.6186], ["Ge", 0.5171, 0.5594, 0.8828], ["O", 0.1, 0.3648, 0.8574], ["Al", 0.8174, 0.3367, 0.9488], ["Al", 0.0176, 0.0274, 0.6868], ["O", 0.3539, 0.1817, 0.8618], ["Ge", 0.9068, 0.8018, 0.8204], ["Ge", 0.5183, 0.6618, 0.768], ["O", 0.4828, 0.1017, 0.8194], ["O", 0.9551, 0.1326, 0.7533], ["Ge", 0.3038, 0.7507, 0.8846], ["O", 0.8555, 0.3461, 0.6646], ["O", 0.045, 0.0404, 0.9619], ["O", 0.452, 0.9467, 0.6183], ["O", 0.3706, 0.0864, 0.7128], ["O", 0.7909, 0.6942, 0.9608], ["O", 0.8233, 0.1966, 0.9619], ["O", 0.9757, 0.0354, 0.6184], ["Ge", 0.273, 0.5139, 0.6412], ["O", 0.514, 0.2954, 0.9144], ["O", 0.3196, 0.386, 0.8272], ["Ge", 0.2607, 0.6041, 0.731], ["O", 0.9076, 0.7389, 0.8575], ["O", 0.5842, 0.7765, 0.9612], ["O", 0.5897, 0.9264, 0.8395], ["O", 0.4647, 0.7722, 0.6697], ["O", 0.8395, 0.486, 0.8631], ["O", 0.8992, 0.0602, 0.6701], ["Ge", 0.5038, 0.2256, 0.8438], ["Ge", 0.0476, 0.4872, 0.7762], ["O", 0.6336, 0.7491, 0.7415], ["O", 0.9847, 0.6505, 0.6667], ["O", 0.5734, 0.607, 0.848], ["O", 0.4275, 0.3558, 0.714], ["O", 0.9955, 0.4829, 0.9615], ["O", 0.9785, 0.5324, 0.6177], ["O", 0.1654, 0.4888, 0.8006], ["O", 0.16, 0.5421, 0.6625], ["O", 0.2194, 0.0979, 0.9143], ["O", 0.6079, 0.4524, 0.6695], ["Al", 0.7267, 0.5577, 0.847], ["O", 0.6501, 0.503, 0.8827], ["Ge", 0.3336, 0.9859, 0.6367], ["Ge", 0.7227, 0.2129, 0.6447], ["Ge", 0.1503, 0.4846, 0.9481], ["O", 0.4107, 0.8278, 0.9139], ["O", 0.1753, 0.1864, 0.6989], ["O", 0.3302, 0.4157, 0.6586], ["Ge", 0.4061, 0.8556, 0.6915], ["Al", 0.5283, 0.8525, 0.6379], ["O", 0.665, 0.3074, 0.6205], ["Al", 0.6328, 0.6539, 0.9458], ["O", 0.4872, 0.9663, 0.9635], ["O", 0.4947, 0.5036, 0.7803], ["O", 0.0516, 0.647, 0.7799], ["O", 0.8103, 0.381, 0.9153]]}, "definitions": "The barrier for holes is the channel's valence edge less the insulator's, and that for electrons is the insulator's conduction edge less the channel's. By our own rule, the glass's valence edge passes over one filled level for every 20 anions, which in oxides usually puts it 0.2 to 0.7 eV under the highest, and with nitrogen can put it further. Its conduction edge passes over up to as many empty levels that are spread over fewer than ten atoms.", "run_times": ["r²SCAN and HSE06 on the channel's crystal (4 atoms): 11 s on 16 vCPUs (Intel Xeon).", "melt, quench and vibrations of the glass with PET-MAD, 6 runs (114 atoms): 1,152 to 2,386 s each on 4 vCPUs (AMD EPYC, Intel Xeon).", "r²SCAN relaxation of the glass in the DFT code, 6 runs (114 atoms): 178 to 1,010 s each on 16 vCPUs (Intel Xeon).", "levels of the glass in the DFT code, once with HSE06 and twice with dielectric-dependent PBE0, 6 runs (114 atoms): 486 to 1,150 s each on 16 vCPUs (AMD EPYC, Intel Xeon).", "melt and quench of the insulator on the channel with PET-MAD, 10 runs (291 atoms): 1,001 to 6,511 s each on 16 vCPUs (AMD EPYC, Intel Xeon).", "r²SCAN relaxation of the stack in the DFT code, 10 runs (381 atoms): 354 to 952 s each on 16 vCPUs (AMD EPYC, Intel Xeon)."]}